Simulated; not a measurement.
{"fragment": "SiH2I", "formula": "SiH2I", "covered_by": "Br*, 10 in the cell, or 6.5 a nm²", "face": "NbSi₂(10-12)", "about": "Part of a network of reactions for the thermal atomic layer deposition of NbSi2 on itself. The slab was cut from the crystal at rev-vdW-DF2's lattice (a = 4.810, c = 6.607 Å), and is 7.6 Å thick, with its lowest 52% of atoms held and Si outermost. In rev-vdW-DF2 it had the lowest surface energy, by only 1 to 3%, of 24 endings of 6 low-index faces that aren't polar, each in its smallest cell, at chemical potentials midway between those of the film's equilibria with its two neighbouring solids. In rev-vdW-DF2's tests of this slab with Cl, CO and an adatom, a finer k-mesh than the energies' moved an energy of adsorption by up to 0.006 eV (0.5%), a wider cell (where the site was the same) by 0.01 eV (1.0%), and more held layers by 0.03 eV (2.5%), where the percentages are of those energies' mean size.", "method": "Plane-wave PAW DFT in our DFT code. rev-vdW-DF2 made the structures and vibrations, from starts that learned potentials proposed, and r²SCAN+rVV10, optB88-vdW and RPBE are single points on those structures. optB88-vdW is close kin to rev-vdW-DF2, so their agreement shows little. RPBE has no dispersion, so it binds large fragments too weakly, to the slab and to each other. A star marks what is adsorbed. Energies are electronic, with no zero-point energy unless they say so. PET-MAD ran with D3 dispersion. The slab is Nb27Si60, with its lowest 45 atoms held, in a cell of 1.53 nm² by 25 Å, with a dipole correction. Its k-mesh is 2×2 shifted for structures and 3×3 shifted for energies, which are extrapolated from a Gaussian smearing of 0.2 eV. Each energy had a search for lower electronic states. rev-vdW-DF2's also tested for a magnet, and the other methods have spin only where it found one. In a bond or a structure the slab's atoms are marked (s) and the layer's (l), and z is from the slab's highest atom under the layer alone. Atoms count as bonded within 1.22 times the sum of their covalent radii plus 0.1 Å, and hollows of different stacking aren't told apart. Wavenumbers are with the slab held still, so by the reduced mass the stretch of a bond to one of its atoms is too low, by up to about half where that atom is much the lighter. The layer is held still too, so the stretch of a heavy atom's bond to one of its light atoms can be several times too low. The layer's copies are spectators, and whatever the equation names is added to them. Every structure has that same count, which stay whole on the slab but are arranged anew, and its energy is taken against the layer alone, as its own search arranged it, which needn't be the lowest way. What is added can squeeze the spectators into the rest of a small cell, which can cost more than on a wide face at this coverage. Only a metal atom that is added, bare or in a complex, may bond to spectators, and not if one of its ligands is their like. Any other bond to one counts as another species, and so as another step. Whether such a layer would form, or last at a process's temperature, isn't tested here.", "the_layer_alone_in_rev-vdW-DF2": {"copies_by_their_bonds": {"Br to 1 Nb and 1 Si": 6, "Br to 1 Si": 3, "Br to 1 Nb and 2 Si": 1}, "it_rebuilds_the_face": "It moves atoms of the slab by up to about 1.2 Å."}, "known_errors": ["Against 9 binding energies of H, O and small molecules on Ru, Rh and Ir, derived from measurements, the mean absolute error was 0.33 eV (29% of the mean size) in rev-vdW-DF2, 0.49 (43%) in r²SCAN+rVV10, 0.33 (29%) in optB88-vdW and 0.29 (25%) in RPBE. In rev-vdW-DF2, all of them were too strong. RPBE's error is mostly that of NH₃ and two alkanes, which it binds too weakly or not at all. In rev-vdW-DF2, 7 differences between them of over 0.2 eV (0.61 on average) were 25% off, and 100% had the right sign. So rev-vdW-DF2 missed our pass mark (0.2 eV and 25%, with differences under 50% off and 85% right in sign). Trends between faces are barely tested. No measured case had a halogen, a precursor or a large ligand, or was on Mo or a compound.", "That check is of clean faces. Among spectators only two values were checked, water's binding among O on Ru and CO's barrier to burning among O on Rh (with 0.44 of a layer, against the measured 0.5), and the mean absolute error was 0.18 eV (20% of the mean size) in rev-vdW-DF2, 0.33 (37%) in r²SCAN+rVV10, 0.18 (21%) in optB88-vdW and 0.27 (30%) in RPBE. These are too few for a pass.", "A lower arrangement may exist. A fragment that is no step's reactant has seldom had such a start.", "Of 161 random states and tops on covered faces, a search twice as long from another seed found one lower by over 0.1 eV for 29 (18%), by 1.12 eV at most, and only a higher one for 25. It found one for 1 of the 2 that had none.", "In 14 random cases with no spin in the narrower cells, VASP's r²SCAN+rVV10 gave the saddles' heights over their two ends within 0.008 eV of this program's on average (1.0% of their mean size), and 0.04 eV at worst."], "search": "The learned potential PET-MAD relaxed 118 starts, and then 64 changes to the lowest. One more had DFT's state on the clean face, held while the spectators settled. Some were set aside, as it bonded to a spectator (14 starts); a spectator rose out of contact with the slab (7 starts); it broke up (6 starts). Another learned potential relaxed the lowest again. DFT relaxed 6 of the proposed structures.", "reaction": "SiH4(g) + HI(g) → SiH2I* + 1.5 H2(g)", "its_energy_eV": {"covered": {"rev-vdW-DF2": -0.6, "r²SCAN+rVV10": -0.56, "optB88-vdW": -0.73, "RPBE": 0.36, "range": "1.09 eV, 194% of their mean size (0.17 eV without RPBE)", "signs": "differ, but only by RPBE's"}, "clean": {"rev-vdW-DF2": -2.04, "r²SCAN+rVV10": -2.06, "optB88-vdW": -1.86, "RPBE": -1.18}}, "rise_from_the_clean_face_eV": {"rev-vdW-DF2": 1.44, "r²SCAN+rVV10": 1.51, "optB88-vdW": 1.14, "RPBE": 1.54, "range": "0.40 eV, 28% of their mean size (0.37 eV without RPBE)", "signs": "agree"}, "in_rev-vdW-DF2": {"bonded": "Si to 1 Si", "bonded_on_the_clean_face": "Si to 2 Nb and 2 Si; H to 1 Nb; I to 1 Nb and 1 Si", "bonds_to_the_slab_Å": {"Si1–Si(s)": [2.37]}, "own_bonds_Å": {"Si1–H2": 1.5, "Si1–H3": 1.49, "Si1–I4": 2.48}, "bader_charge_e": 0.03, "bader_charges_e": {"Si1": 1.78, "H2": -0.63, "H3": -0.62, "I4": -0.51}, "work_function_eV": {"the_layer_alone": 4.99, "with_it": 5.2}, "wavenumbers_cm-1": "26 31 58 90 263 348 408 619 702 871 2128 2180", "to_the_nearest_spectators_Å": ["H3–Br(l) 3.02", "H2–Br(l) 3.33", "I4–Br(l) 3.81"], "structure_Å": "Si1 0.00 0.00 2.34; H2 -0.63 -1.33 2.63; H3 1.45 -0.04 2.66; I4 -1.04 1.64 3.88; Si(s) -0.44 0.60 0.10; Br(l) 4.27 0.15 1.60; Br(l) -2.07 -3.31 0.38; Br(l) -3.89 1.21 1.39"}, "doubts": ["Some of these results are doubtful; see the notes after them."], "notes_on_the_results": {"doubts": ["SiH2I*, with the layer, moves an atom of the slab by about 1.26 Å, so it doesn't simply lie on the face as that was cut.", "SiH2I* on the clean face is 0.26 eV higher in rev-vdW-DF2 in the lowest pose found with no bond past the usual limit."]}, "run_times": ["a search for a fragment's layers with the learned potential PET-MAD (109 atoms): 3,248 s on 16 vCPUs (AMD EPYC).", "anneals by molecular dynamics, and relaxations with a learned potential, and not DFT (97 atoms): 101 s on one shared H100.", "relaxations with a learned potential, and not DFT, 2 runs (97 to 101 atoms): 1 to 2 s each on one shared H100.", "rev-vdW-DF2 relaxation of a slab in our DFT code, 11 runs (97 to 101 atoms): 84 to 143 s each on 16 vCPUs (AMD EPYC, Intel Xeon).", "rev-vdW-DF2 single point on a slab in our DFT code, with a search for lower electronic states, 3 runs (97 to 101 atoms): 35 to 302 s each on 16 vCPUs (AMD EPYC).", "a search for a fragment's poses with the learned potential PET-MAD (91 atoms): 212 s on 16 vCPUs (AMD EPYC).", "a search for a fragment's poses among spectators with the learned potential PET-MAD (101 atoms): 525 s on 16 vCPUs (Intel Xeon).", "a search for spectators' places around a held fragment with the learned potential PET-MAD (101 atoms): 256 s on 16 vCPUs (Intel Xeon).", "r²SCAN+rVV10 single point on a slab in our DFT code, with a search for lower electronic states, 2 runs (97 to 101 atoms): 182 to 360 s each on 16 vCPUs (AMD EPYC, Intel Xeon).", "optB88-vdW single point on a slab in our DFT code, with a search for lower electronic states, 2 runs (97 to 101 atoms): 50 to 83 s each on 16 vCPUs (AMD EPYC, Intel Xeon).", "RPBE single point on a slab in our DFT code, with a search for lower electronic states, 2 runs (97 to 101 atoms): 41 to 42 s each on 16 vCPUs (AMD EPYC).", "rev-vdW-DF2 force constants of an adsorbate by finite differences in our DFT code (101 atoms): 317 s on 16 vCPUs (AMD EPYC)."]}